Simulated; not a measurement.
{"formula": "Ba(NH2)2", "space_group": "I4_1/amd", "property": "band gap under pressure", "method": {"name": "r²SCAN, from cells of slightly less and more volume with the shape and atoms relaxed, at 0 K", "program": "dft", "known_error": "In our tests of r²SCAN on nine mostly stiff crystals without moments, the gap's dE/d ln V was on average 1.0 eV from the measured one and its dE/dP 7 meV per GPa, though a soft crystal's error per GPa can be many times that."}, "notes": ["The remaining notes are on the crystal's structure and ground state.", "The gap in r²SCAN is typically 20 to 30% too narrow, by our tests."], "caution": "Some of these results are doubtful; see the notes after them.", "structure": {"origin_choice": 2, "cell": {"a": 5.842, "c": 11.877}, "sites": [["Ba", "4a", 0, 0.75, 0.125], ["N", "8e", 0, 0.25, 0.1098], ["H", "16h", 0, 0.1126, 0.5866]], "relaxed_in": "r²SCAN", "starting_structure": "a calculated one, made by putting other elements into a structure from the Materials Project or the Crystallography Open Database and relaxing it with the learned potential PET-OMat"}, "values": {"gap_slope_with_pressure_meV_per_GPa": 58.6, "gap_slope_with_log_volume_eV": -1.1, "least_direct_gap_slope_with_log_volume_eV": null, "hydrostatic_bulk_modulus_GPa": 18.8}, "ground_state": {"method": "r²SCAN", "program": "dft", "energy_above_hull_meV_per_atom": 16, "band_gap_eV": 2.54, "magnetic_order": "none"}, "notes_on_the_results": {"notes": ["With 2% less and more volume (steps of 0.02 in ln V), and the shape and atoms relaxed, the pressure changes by +0.39 and −0.36 GPa, which is a bulk modulus of 18.8 GPa. Each 1% of volume changes a by 0.22% and c by 0.57%.", "The r²SCAN gap changes by +23 meV when squeezed and by −21 meV when stretched, so dE/d ln V is −1.10 eV and dE/dP is 58.6 meV per GPa.", "The least direct gap changes by +14 meV when squeezed and by −30 meV when stretched. Those make no single slope. The squeezed side alone gives a dE/d ln V of −0.72 eV and the stretched side −1.48, and neither counts as a result.", "Its elastic constants didn't settle whether the structure is mechanically stable, and these results are for it with its symmetry kept.", "The remaining notes are on the crystal's structure and ground state.", "The crystal lies 16 meV per atom above another structure of this formula, one from our own calculations in space group P-1."]}, "run_times": {"this_property": ["r²SCAN relaxation in a fixed cell, 5 runs (14 atoms, 200 k-points): from 7 s (2 steps) to 12 s (3 steps) on 16 vCPUs (Intel Xeon), summing to 49 s.", "r²SCAN single point with band energies, 3 runs (14 atoms, 75 k-points, bands at 37 k-points): 10 to 15 s each on 4 vCPUs (Intel Xeon), summing to 37 s.", "Together these used 16 vCPU-minutes."]}}